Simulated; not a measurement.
{"formula": "C16H19NO3S", "space_group": "P1", "property": "electric field gradients and quadrupole couplings", "method": {"name": "r²SCAN+rVV10", "program": "dft", "known_error": "In our tests on 74 crystals, 83 quadrupole couplings of various elements lay typically 10% from the measured ones, and within 25% four times in five, though small ones can be far off."}, "notes": ["The gradients are for atoms at rest. Vzz is the tensor's principal value of largest size. A coupling is the size of eQVzz/h, for the isotope's tabulated quadrupole moment Q (Stone, IAEA, INDC(NDS)-0833, 2021). A site's number counts its element's sites in the structure's order.", "Our tests had no ²H, and no ¹⁴N in a molecule. Where water or a CH₃, NH₃ or NH₄ group turns, a measured coupling is an average, and can be far smaller.", "The remaining notes are on the crystal's structure and ground state.", "In a crystal of molecules, the gap in r²SCAN+rVV10 was typically 35 to 45% narrower than by G₀W₀ in our tests."], "caution": "Some of these results are doubtful; see the notes after them.", "structure": {"cell": {"a": 7.362, "b": 7.896, "c": 12.734, "alpha": 99.73, "beta": 89.33, "gamma": 98.78}, "sites": [["C", "1a", 0, 0, 0], ["C", "1a", -0.0014, 0.1458, 0.1931], ["C", "1a", -0.0038, 0.4393, 0.46], ["C", "1a", 0.0211, 0.3009, 0.2767], ["C", "1a", 0.0282, 0.1682, 0.0785], ["C", "1a", 0.0398, 0.6013, 0.4301], ["C", "1a", 0.071, 0.4667, 0.2494], ["C", "1a", 0.0859, 0.5993, 0.7501], ["C", "1a", 0.0793, 0.6164, 0.3246], ["C", "1a", 0.1226, 0.7793, 0.8199], ["C", "1a", 0.1391, 0.8816, 0.015], ["C", "1a", 0.1622, 0.482, 0.8176], ["C", "1a", 0.1595, 0.5781, 0.931], ["C", "1a", 0.4305, 0.1274, 0.3627], ["C", "1a", 0.4825, -0.0141, 0.5434], ["C", "1a", 0.4893, 0.8371, 0.4668], ["C", "1a", 0.5128, 0.9746, 0.6521], ["C", "1a", 0.5202, 0.1295, 0.7356], ["C", "1a", 0.5215, 0.6824, 0.4953], ["C", "1a", 0.5432, 0.8154, 0.6784], ["C", "1a", 0.5472, 0.6694, 0.6016], ["C", "1a", 0.5462, 0.7908, 0.1271], ["C", "1a", 0.5532, 0.2727, 0.9306], ["C", "1a", 0.5622, 0.3487, 0.1192], ["C", "1a", 0.5746, 0.7104, 0.0126], ["C", "1a", 0.5843, 0.1206, 0.8462], ["C", "1a", 0.6199, 0.6734, 0.1959], ["C", "1a", 0.6811, 0.5234, 0.1166], ["C", "1a", 0.6779, 0.4417, 0.9199], ["C", "1a", 0.9317, 0.138, 0.5674], ["C", "1a", 0.9822, 0.8989, 0.8146], ["C", "1a", 0.9865, 0.2858, 0.3852], ["H", "1a", 0.0673, 0.2009, 0.5986], ["H", "1a", 0.0443, 0.7171, 0.4902], ["H", "1a", 0.0865, 0.3504, 0.8108], ["H", "1a", 0.1027, 0.4783, 0.1674], ["H", "1a", 0.1123, 0.7434, 0.3013], ["H", "1a", 0.1131, 0.8296, 0.0886], ["H", "1a", 0.1525, 0.5991, 0.6732], ["H", "1a", 0.1645, 0.2402, 0.0683], ["H", "1a", 0.2589, 0.8478, 0.8043], ["H", "1a", 0.2788, 0.9557, 0.0177], ["H", "1a", 0.3052, 0.4691, 0.7986], ["H", "1a", 0.3131, 0.0278, 0.3356], ["H", "1a", 0.3995, 0.7943, 0.1373], ["H", "1a", 0.409, 0.2942, 0.9301], ["H", "1a", 0.4172, 0.3678, 0.1211], ["H", "1a", 0.407, 0.2477, 0.3374], ["H", "1a", 0.47, 0.8417, 0.3835], ["H", "1a", 0.5202, 0.0016, 0.8731], ["H", "1a", 0.5127, 0.6208, 0.2468], ["H", "1a", 0.5257, 0.5702, 0.4334], ["H", "1a", 0.5587, 0.0901, 0.3292], ["H", "1a", 0.5619, 0.8051, 0.7612], ["H", "1a", 0.5676, 0.547, 0.6239], ["H", "1a", 0.5946, 0.2974, 0.1901], ["H", "1a", 0.6174, 0.9247, 0.1416], ["H", "1a", 0.6412, 0.4909, 0.8493], ["H", "1a", 0.7318, 0.1112, 0.8437], ["H", "1a", 0.7344, 0.7436, 0.2467], ["H", "1a", 0.8206, 0.417, 0.9146], ["H", "1a", 0.8254, 0.512, 0.1281], ["H", "1a", 0.8253, 0.2164, 0.5952], ["H", "1a", 0.8438, 0.8289, 0.8247], ["H", "1a", 0.8604, 0.9303, 0.0058], ["H", "1a", 0.8972, 0.0125, 0.5935], ["H", "1a", 0.9323, 0.2508, 0.0577], ["H", "1a", 0.9376, 0.5603, 0.7367], ["H", "1a", 0.9884, 0.9466, 0.7388], ["H", "1a", 0.9675, 0.4328, 0.5425], ["O", "1a", 0.0191, 0.0481, 0.896], ["O", "1a", 0.188, 0.5229, 0.0129], ["O", "1a", 0.4816, 0.2656, 0.7136], ["O", "1a", 0.5311, 0.762, 0.932], ["O", "1a", 0.5929, 0.2221, 0.0302], ["O", "1a", 0.9503, 1.0009, 0.2165], ["N", "1a", 0.1224, 0.7391, 0.927], ["N", "1a", 0.6588, 0.5702, 0.0126], ["S", "1a", 0.4445, 0.182, 0.5062], ["S", "1a", 0.9327, 0.0815, 0.424]], "relaxed_in": "r²SCAN+rVV10", "starting_structure": "a measured one from the Crystallography Open Database"}, "values": {"sites": {"C1": {"Vzz_1e21_V_per_m2": 3.68, "asymmetry": 0.21}, "C2": {"Vzz_1e21_V_per_m2": 4.73, "asymmetry": 0.18}, "C3": {"Vzz_1e21_V_per_m2": 2.35, "asymmetry": 0.31}, "C4": {"Vzz_1e21_V_per_m2": 1.6, "asymmetry": 0.55}, "C5": {"Vzz_1e21_V_per_m2": 0.67, "asymmetry": 0.19}, "C6": {"Vzz_1e21_V_per_m2": 3.48, "asymmetry": 0.16}, "C7": {"Vzz_1e21_V_per_m2": 3.65, "asymmetry": 0.2}, "C8": {"Vzz_1e21_V_per_m2": -0.76, "asymmetry": 0.97}, "C9": {"Vzz_1e21_V_per_m2": 2.66, "asymmetry": 0.13}, "C10": {"Vzz_1e21_V_per_m2": 2.52, "asymmetry": 0.13}, "C11": {"Vzz_1e21_V_per_m2": 2.78, "asymmetry": 0.36}, "C12": {"Vzz_1e21_V_per_m2": 0.9, "asymmetry": 0.8}, "C13": {"Vzz_1e21_V_per_m2": 3.6, "asymmetry": 0.52}, "C14": {"Vzz_1e21_V_per_m2": 2.12, "asymmetry": 0.12}, "C15": {"Vzz_1e21_V_per_m2": -2.54, "asymmetry": 0.73}, "C16": {"Vzz_1e21_V_per_m2": 2.37, "asymmetry": 0.3}, "C17": {"Vzz_1e21_V_per_m2": 1.57, "asymmetry": 0.57}, "C18": {"Vzz_1e21_V_per_m2": 4.74, "asymmetry": 0.18}, "C19": {"Vzz_1e21_V_per_m2": 3.43, "asymmetry": 0.18}, "C20": {"Vzz_1e21_V_per_m2": 3.53, "asymmetry": 0.2}, "C21": {"Vzz_1e21_V_per_m2": 2.83, "asymmetry": 0.05}, "C22": {"Vzz_1e21_V_per_m2": 0.82, "asymmetry": 0.78}, "C23": {"Vzz_1e21_V_per_m2": 3.65, "asymmetry": 0.23}, "C24": {"Vzz_1e21_V_per_m2": 3.45, "asymmetry": 0.21}, "C25": {"Vzz_1e21_V_per_m2": 3.51, "asymmetry": 0.54}, "C26": {"Vzz_1e21_V_per_m2": -0.81, "asymmetry": 0.87}, "C27": {"Vzz_1e21_V_per_m2": -1.12, "asymmetry": 0.89}, "C28": {"Vzz_1e21_V_per_m2": 2.6, "asymmetry": 0.21}, "C29": {"Vzz_1e21_V_per_m2": 2.78, "asymmetry": 0.47}, "C30": {"Vzz_1e21_V_per_m2": 2.15, "asymmetry": 0.16}, "C31": {"Vzz_1e21_V_per_m2": 3.57, "asymmetry": 0.19}, "C32": {"Vzz_1e21_V_per_m2": -2.56, "asymmetry": 0.8}, "H1": {"Vzz_1e21_V_per_m2": 2.73, "asymmetry": 0.01, "isotope": "2H", "quadrupole_coupling_size_MHz": 0.189, "highest_NQR_line_MHz": 0.142}, "H2": {"Vzz_1e21_V_per_m2": 2.88, "asymmetry": 0.05, "isotope": "2H", "quadrupole_coupling_size_MHz": 0.199, "highest_NQR_line_MHz": 0.152}, "H3": {"Vzz_1e21_V_per_m2": 2.77, "asymmetry": 0.02, "isotope": "2H", "quadrupole_coupling_size_MHz": 0.191, "highest_NQR_line_MHz": 0.144}, "H4": {"Vzz_1e21_V_per_m2": 2.65, "asymmetry": 0.05, "isotope": "2H", "quadrupole_coupling_size_MHz": 0.183, "highest_NQR_line_MHz": 0.14}, "H5": {"Vzz_1e21_V_per_m2": 2.88, "asymmetry": 0.07, "isotope": "2H", "quadrupole_coupling_size_MHz": 0.199, "highest_NQR_line_MHz": 0.153}, "H6": {"Vzz_1e21_V_per_m2": 2.73, "asymmetry": 0.04, "isotope": "2H", "quadrupole_coupling_size_MHz": 0.189, "highest_NQR_line_MHz": 0.144}, "H7": {"Vzz_1e21_V_per_m2": 2.78, "asymmetry": 0.01, "isotope": "2H", "quadrupole_coupling_size_MHz": 0.192, "highest_NQR_line_MHz": 0.144}, "H8": {"Vzz_1e21_V_per_m2": 2.75, "asymmetry": 0.07, "isotope": "2H", "quadrupole_coupling_size_MHz": 0.19, "highest_NQR_line_MHz": 0.146}, "H9": {"Vzz_1e21_V_per_m2": 2.64, "asymmetry": 0.03, "isotope": "2H", "quadrupole_coupling_size_MHz": 0.182, "highest_NQR_line_MHz": 0.138}, "H10": {"Vzz_1e21_V_per_m2": 2.55, "asymmetry": 0.04, "isotope": "2H", "quadrupole_coupling_size_MHz": 0.176, "highest_NQR_line_MHz": 0.134}, "H11": {"Vzz_1e21_V_per_m2": 2.68, "asymmetry": 0.04, "isotope": "2H", "quadrupole_coupling_size_MHz": 0.185, "highest_NQR_line_MHz": 0.141}, "H12": {"Vzz_1e21_V_per_m2": 2.78, "asymmetry": 0.01, "isotope": "2H", "quadrupole_coupling_size_MHz": 0.192, "highest_NQR_line_MHz": 0.145}, "H13": {"Vzz_1e21_V_per_m2": 2.81, "asymmetry": 0.04, "isotope": "2H", "quadrupole_coupling_size_MHz": 0.194, "highest_NQR_line_MHz": 0.148}, "H14": {"Vzz_1e21_V_per_m2": 2.51, "asymmetry": 0.05, "isotope": "2H", "quadrupole_coupling_size_MHz": 0.173, "highest_NQR_line_MHz": 0.132}, "H15": {"Vzz_1e21_V_per_m2": 2.58, "asymmetry": 0.08, "isotope": "2H", "quadrupole_coupling_size_MHz": 0.178, "highest_NQR_line_MHz": 0.137}, "H16": {"Vzz_1e21_V_per_m2": 2.81, "asymmetry": 0.04, "isotope": "2H", "quadrupole_coupling_size_MHz": 0.194, "highest_NQR_line_MHz": 0.148}, "H17": {"Vzz_1e21_V_per_m2": 2.95, "asymmetry": 0.09, "isotope": "2H", "quadrupole_coupling_size_MHz": 0.204, "highest_NQR_line_MHz": 0.157}, "H18": {"Vzz_1e21_V_per_m2": 2.6, "asymmetry": 0.07, "isotope": "2H", "quadrupole_coupling_size_MHz": 0.18, "highest_NQR_line_MHz": 0.138}, "H19": {"Vzz_1e21_V_per_m2": 2.76, "asymmetry": 0.03, "isotope": "2H", "quadrupole_coupling_size_MHz": 0.19, "highest_NQR_line_MHz": 0.144}, "H20": {"Vzz_1e21_V_per_m2": 2.89, "asymmetry": 0.05, "isotope": "2H", "quadrupole_coupling_size_MHz": 0.2, "highest_NQR_line_MHz": 0.153}, "H21": {"Vzz_1e21_V_per_m2": 2.75, "asymmetry": 0.01, "isotope": "2H", "quadrupole_coupling_size_MHz": 0.19, "highest_NQR_line_MHz": 0.143}, "H22": {"Vzz_1e21_V_per_m2": 2.72, "asymmetry": 0.06, "isotope": "2H", "quadrupole_coupling_size_MHz": 0.188, "highest_NQR_line_MHz": 0.144}, "H23": {"Vzz_1e21_V_per_m2": 2.83, "asymmetry": 0.06, "isotope": "2H", "quadrupole_coupling_size_MHz": 0.195, "highest_NQR_line_MHz": 0.15}, "H24": {"Vzz_1e21_V_per_m2": 2.72, "asymmetry": 0.07, "isotope": "2H", "quadrupole_coupling_size_MHz": 0.188, "highest_NQR_line_MHz": 0.144}, "H25": {"Vzz_1e21_V_per_m2": 2.78, "asymmetry": 0.02, "isotope": "2H", "quadrupole_coupling_size_MHz": 0.192, "highest_NQR_line_MHz": 0.145}, "H26": {"Vzz_1e21_V_per_m2": 2.72, "asymmetry": 0.03, "isotope": "2H", "quadrupole_coupling_size_MHz": 0.188, "highest_NQR_line_MHz": 0.142}, "H27": {"Vzz_1e21_V_per_m2": 2.61, "asymmetry": 0.04, "isotope": "2H", "quadrupole_coupling_size_MHz": 0.18, "highest_NQR_line_MHz": 0.137}, "H28": {"Vzz_1e21_V_per_m2": 2.75, "asymmetry": 0.03, "isotope": "2H", "quadrupole_coupling_size_MHz": 0.19, "highest_NQR_line_MHz": 0.144}, "H29": {"Vzz_1e21_V_per_m2": 2.66, "asymmetry": 0.06, "isotope": "2H", "quadrupole_coupling_size_MHz": 0.184, "highest_NQR_line_MHz": 0.141}, "H30": {"Vzz_1e21_V_per_m2": 2.65, "asymmetry": 0.03, "isotope": "2H", "quadrupole_coupling_size_MHz": 0.183, "highest_NQR_line_MHz": 0.139}, "H31": {"Vzz_1e21_V_per_m2": 2.76, "asymmetry": 0.01, "isotope": "2H", "quadrupole_coupling_size_MHz": 0.191, "highest_NQR_line_MHz": 0.143}, "H32": {"Vzz_1e21_V_per_m2": 2.54, "asymmetry": 0.06, "isotope": "2H", "quadrupole_coupling_size_MHz": 0.176, "highest_NQR_line_MHz": 0.134}, "H33": {"Vzz_1e21_V_per_m2": 2.61, "asymmetry": 0.05, "isotope": "2H", "quadrupole_coupling_size_MHz": 0.181, "highest_NQR_line_MHz": 0.138}, "H34": {"Vzz_1e21_V_per_m2": 2.82, "asymmetry": 0.04, "isotope": "2H", "quadrupole_coupling_size_MHz": 0.195, "highest_NQR_line_MHz": 0.148}, "H35": {"Vzz_1e21_V_per_m2": 2.7, "asymmetry": 0.06, "isotope": "2H", "quadrupole_coupling_size_MHz": 0.187, "highest_NQR_line_MHz": 0.143}, "H36": {"Vzz_1e21_V_per_m2": 2.72, "asymmetry": 0.02, "isotope": "2H", "quadrupole_coupling_size_MHz": 0.188, "highest_NQR_line_MHz": 0.142}, "H37": {"Vzz_1e21_V_per_m2": 2.75, "asymmetry": 0.06, "isotope": "2H", "quadrupole_coupling_size_MHz": 0.19, "highest_NQR_line_MHz": 0.146}, "H38": {"Vzz_1e21_V_per_m2": 2.96, "asymmetry": 0.09, "isotope": "2H", "quadrupole_coupling_size_MHz": 0.204, "highest_NQR_line_MHz": 0.158}, "O1": {"Vzz_1e21_V_per_m2": -18.5, "asymmetry": 0.89, "isotope": "17O", "quadrupole_coupling_size_MHz": 11.5, "highest_NQR_line_MHz": 3.09}, "O2": {"Vzz_1e21_V_per_m2": -13.8, "asymmetry": 0.36, "isotope": "17O", "quadrupole_coupling_size_MHz": 8.57, "highest_NQR_line_MHz": 2.51}, "O3": {"Vzz_1e21_V_per_m2": -17.3, "asymmetry": 0.24, "isotope": "17O", "quadrupole_coupling_size_MHz": 10.7, "highest_NQR_line_MHz": 3.19}, "O4": {"Vzz_1e21_V_per_m2": -13.5, "asymmetry": 0.43, "isotope": "17O", "quadrupole_coupling_size_MHz": 8.35, "highest_NQR_line_MHz": 2.42}, "O5": {"Vzz_1e21_V_per_m2": -18.4, "asymmetry": 0.92, "isotope": "17O", "quadrupole_coupling_size_MHz": 11.4, "highest_NQR_line_MHz": 3.05}, "O6": {"Vzz_1e21_V_per_m2": -17.4, "asymmetry": 0.24, "isotope": "17O", "quadrupole_coupling_size_MHz": 10.8, "highest_NQR_line_MHz": 3.19}, "N1": {"Vzz_1e21_V_per_m2": -8.19, "asymmetry": 0.08, "Vzz_axis": "at 82° to its shortest bond (to C)", "isotope": "14N", "quadrupole_coupling_size_MHz": 4.05, "highest_NQR_line_MHz": 3.12}, "N2": {"Vzz_1e21_V_per_m2": -8.02, "asymmetry": 0.08, "Vzz_axis": "at 84° to its shortest bond (to C)", "isotope": "14N", "quadrupole_coupling_size_MHz": 3.97, "highest_NQR_line_MHz": 3.06}, "S1": {"Vzz_1e21_V_per_m2": -21.4, "asymmetry": 0.89, "isotope": "33S", "quadrupole_coupling_size_MHz": 35.9, "highest_NQR_line_MHz": 20.2}, "S2": {"Vzz_1e21_V_per_m2": -21.3, "asymmetry": 0.89, "isotope": "33S", "quadrupole_coupling_size_MHz": 35.8, "highest_NQR_line_MHz": 20.1}}}, "ground_state": {"method": "r²SCAN+rVV10", "program": "dft", "energy_above_hull_meV_per_atom": 169, "magnetic_order": "none"}, "notes_on_the_results": {"notes": ["By Löwdin's projections, N1's p orbital along the axis of Vzz holds 1.58 electrons, and the two across it 1.18 each on average; N2's p orbital along the axis of Vzz holds 1.58 electrons, and the two across it 1.18 each on average. These counts move charge from anions to cations, so they compare only between sites with like neighbours, and to about 0.03 electron. In our tests such counts followed large changes of a gradient, but not always those of about 10%.", "Where the asymmetry is near 1, Vzz's sign and axis say little.", "The remaining notes are on the crystal's structure and ground state.", "Its volume ends 6% smaller than in the measured structure from which it began. The calculation leaves out thermal and zero-point expansion."]}, "run_times": {"this_property": ["r²SCAN+rVV10 single point with electric field gradients (80 atoms, 60 k-points): 31 s on 16 vCPUs (AMD EPYC).", "r²SCAN+rVV10 single point (80 atoms, 60 k-points): 3.2 min on 16 vCPUs (Intel Xeon).", "Together these used 60 vCPU-minutes."]}}